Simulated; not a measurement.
{"what": "The passage of one Bi atom through monolayer 1H-WS₂ with two neighbouring S vacancies in the upper face.", "series": ["Metals through monolayer 1H-WS₂ with two neighbouring S vacancies in the upper face (the metal changes)", "Bi through openings in monolayer 1H-WS₂ (the opening changes)"], "method": "Plane-wave PAW DFT in our DFT code, with a smooth cutoff about 330 eV, Gaussian smearing of 0.01 eV, a dipole correction and a search for lower electronic states at each minimum and top. Structures, and every value that names no other method, are from r²SCAN+rVV10 on Γ alone, at its own lattice constant. The values of HSE06+rVV10, rev-vdW-DF2, RPBE are single points at those structures, and not their own minima or saddles. HSE06's rVV10 has our DFT code's own fitted damping. RPBE has no dispersion. Each value under energies includes the change that r²SCAN+rVV10 gave on a Γ-centred 3×3 k-mesh. The periodic cell is neutral, with one guest, and the sheet free-standing, with no substrate, metal film or field. Energies are static, with no zero-point or thermal terms, and with collinear spin and no spin–orbit coupling.", "search": "The learned potential PET-MAD-S 1.6 proposed the structures: it dropped the atom on up to ten spots of each face (or of one, where they're alike) and put it at 16 random places in the sheet, all within 2.3 Å of the defect's middle, and relaxed 14 ways through, of which 2 had their minima relaxed in DFT. The minima and tops given here were then relaxed in r²SCAN+rVV10, with every atom free and the cell fixed, the tops by a climbing elastic band. The atom was also dropped into the widest channel in r²SCAN+rVV10 itself. The path is the lowest over all those hops, which may be joined through copies by symmetry. Hops that looked far lower than the highest weren't climbed. No path was tried on which the atom stays behind in place of one of the sheet's, so a lower route may exist.", "lab_check": "The barriers are unchecked, as we found no measured one for a metal's passage through a known opening. Against related measurements, mostly on supported sheets or bulk crystals, r²SCAN+rVV10 missed two of our marks. Taking a top under the free atom's energy plus 0.3 eV as passable, it gave 4 of 5 reported outcomes (3 of them inferred with DFT's help), but not the only one that was blocked, Au at bilayer silica. For K on graphene it gave a binding 46% (0.46 eV) stronger, and a height just over 7% lower, than those on graphite, against marks of 25% and 7%. It met our marks on 6 bond lengths in graphene's holes (1.2% off on average; 4 are EXAFS fits of N-doped carbon powders) and on adatoms' sites and magnetism (5 of 6 right, but not Co's site).", "known_errors": "The search can miss a lower path or minimum. A second one, with other random starts and twice the effort, moved 5 of 58 random cases' barriers by over 0.1 eV: one down by 0.4 eV (53%), and four up by 8 to 14%. Another learned potential led DFT to a barrier over 0.1 eV lower in 2 of 27 (by 4 to 5%), and to such a deeper minimum in 1 of 28 (by 7% of its binding). Cells about twice as large moved 10 barriers by 0.05 eV on average (1.5% of their mean, but 45% of the smallest), and their binding energies by up to 7%, though the cases that depend most on the k-mesh weren't among them. In 4 cases VASP, on the same structures, differed by up to 0.02 eV in the barrier (at most 8%) and up to 0.13 eV in the binding energy (29% of that one).", "definitions": "A minimum counts if the guest has pulled none of the sheet's atoms from its place and lies within 3.1 Å of the defect's axis, or else only where no other was found. A landing is the lowest such one that an atom dropped from that side relaxed into, which can lie within the sheet, or at which the proposed paths stopped at over 2.1 Å from the middle on that side, if the way from there has the same top. A barrier is the path's top over that landing, so it leaves out the energy to get away again afterwards. The binding energy is the free atom's and the empty sheet's, less that of the deepest minimum that counts, which needn't lie on the path. A height is over the sheet's middle plane, as that lies about the atom. The solid metal is rhombohedral Bi.", "empty_sheet": {"cell": "W27S52", "unstrained_lattice_constant_A": 3.17, "faces_are_alike": false, "widest_straight_channel_radius_to_the_nuclei_A": 1.66, "cell_moment_muB": {"r²SCAN+rVV10": 0.0, "HSE06+rVV10": 0.0, "rev-vdW-DF2": 0.0, "RPBE": 0.0}, "highest_filled_and_lowest_empty_level_from_the_upper_vacuum_eV": {"r²SCAN+rVV10": [-5.89, -4.6], "HSE06+rVV10": [-6.15, -4.44]}, "about": "This is the lowest form that was found from starts near the plain cut. One whose atoms have hopped to other sites could be lower.", "largest_move_as_the_opening_relaxed_A": 0.27}, "free_atom_moment_muB": {"r²SCAN+rVV10": 3.0, "HSE06+rVV10": 3.0, "rev-vdW-DF2": 3.0, "RPBE": 3.0}, "energies": {"barrier_from_above_eV": {"r²SCAN+rVV10": 7.89, "HSE06+rVV10": 7.85, "rev-vdW-DF2": 7.71, "RPBE": 7.87}, "barrier_from_below_eV": {"r²SCAN+rVV10": 5.41, "HSE06+rVV10": 4.9, "rev-vdW-DF2": 5.1, "RPBE": 5.93}, "binding_energy_eV": {"r²SCAN+rVV10": 2.75, "HSE06+rVV10": 3.26, "rev-vdW-DF2": 2.93, "RPBE": 1.87}, "top_over_the_free_atom_eV": {"r²SCAN+rVV10": 5.14, "HSE06+rVV10": 4.59, "rev-vdW-DF2": 4.77, "RPBE": 6.0}, "deepest_minimum_over_the_solid_metal_eV": {"r²SCAN+rVV10": -0.2}, "top_over_the_solid_metal_eV": {"r²SCAN+rVV10": 7.68}, "deepest_minimum_over_an_adatom_on_the_perfect_sheet_eV": {"r²SCAN+rVV10": -2.47, "HSE06+rVV10": -2.94, "rev-vdW-DF2": -2.61, "RPBE": -1.95}, "top_over_an_adatom_on_the_perfect_sheet_eV": {"r²SCAN+rVV10": 5.41, "HSE06+rVV10": 4.91, "rev-vdW-DF2": 5.1, "RPBE": 5.93}}, "agreement": {"barrier_from_above": "The 4 functionals span 0.18 eV (2% of r²SCAN+rVV10's value), and agree on the sign.", "binding_energy": "The 4 functionals span 1.39 eV (51% of r²SCAN+rVV10's value), and agree on the sign.", "top_over_the_free_atom": "The 4 functionals span 1.41 eV (27% of r²SCAN+rVV10's value), and agree on the sign."}, "rates": {"about": "log₁₀ of the passages a second of an atom at the upper landing, by Arrhenius's law with an assumed, and not calculated, attempt frequency of 10¹³ per second. It leaves out getting away on the far side, and the atom's leaving by easier ways.", "at_100_C": {"r²SCAN+rVV10": -93.6, "HSE06+rVV10": -93.0, "rev-vdW-DF2": -91.1, "RPBE": -93.3, "spread_in_decades": 2.4}, "at_400_C": {"r²SCAN+rVV10": -46.1, "HSE06+rVV10": -45.8, "rev-vdW-DF2": -44.7, "RPBE": -45.9, "spread_in_decades": 1.3}}, "landing_from_above": {"height_A": 2.2, "nearest_neighbours_A": {"W": [2.83, 2.89, 2.96]}, "guest_hirshfeld_moment_muB": 0.23, "guest_bader_charge_e": 0.24, "largest_move_of_a_sheet_atom_A": 0.22, "cell_moment_muB": {"r²SCAN+rVV10": 1.0, "HSE06+rVV10": 1.0, "rev-vdW-DF2": 1.0, "RPBE": 1.0}, "highest_filled_and_lowest_empty_level_from_the_upper_vacuum_eV": {"r²SCAN+rVV10": [-5.62, -5.22], "HSE06+rVV10": [-5.87, -5.13]}}, "landing_from_below": {"height_A": -4.71, "nearest_neighbours_A": {"S": [3.61, 3.63, 3.63]}, "guest_hirshfeld_moment_muB": 2.67, "guest_bader_charge_e": 0.1, "largest_move_of_a_sheet_atom_A": 0.0, "cell_moment_muB": {"r²SCAN+rVV10": 3.0, "HSE06+rVV10": 3.0, "rev-vdW-DF2": 3.0, "RPBE": 3.0}, "highest_filled_and_lowest_empty_level_from_the_upper_vacuum_eV": {"r²SCAN+rVV10": [-5.31, -4.61], "HSE06+rVV10": [-5.52, -4.45]}}, "top_of_the_path": {"height_A": -0.62, "nearest_neighbours_A": {"S": [2.45, 2.58], "W": [2.6, 2.72, 2.98, 3.01]}, "guest_hirshfeld_moment_muB": 0.07, "guest_bader_charge_e": 0.64, "sheet_bonds_opened": ["S–W from 2.37 to 4.77 Å", "S–W from 2.38 to 3.87 Å"], "sheet_bonds_made": ["S–W from 3.99 to 2.70 Å"], "largest_move_of_a_sheet_atom_A": 1.72, "cell_moment_muB": {"r²SCAN+rVV10": 1.0, "HSE06+rVV10": 1.0, "rev-vdW-DF2": 1.0, "RPBE": 1.0}, "highest_filled_and_lowest_empty_level_from_the_upper_vacuum_eV": {"r²SCAN+rVV10": [-4.86, -4.53], "HSE06+rVV10": [-5.07, -4.41]}, "energy_of_bending_the_sheet_alone_eV": 7.81}, "path": {"about": "From above to below, in r²SCAN+rVV10, without the finer mesh. Energies count from the landing from above, and the images' include the smearing's entropy.", "steps": [{"minimum_eV": 0.0, "height_A": 2.2, "nearest_neighbours_A": {"W": [2.83, 2.89, 2.96]}}, {"hop": "climbed", "top_eV": 7.83, "images_height_A": [2.2, 1.79, 0.64, -0.62, -1.81, -2.76, -3.65, -4.81, -4.71], "images_eV": [0.0, 4.17, 6.82, 7.83, 7.34, 5.44, 3.42, 2.49, 2.47], "images_cell_moment_muB": [1.0, 1.0, 1.0, 1.0, 1.0, 1.0, 1.0, 3.0, 3.0]}, {"minimum_eV": 2.47, "height_A": -4.71, "nearest_neighbours_A": {"S": [3.61, 3.63, 3.63]}}], "crosses_this_far_from_the_axis_A": 1.2, "higher_paths_tops_eV": [8.91]}, "structures": {"about": "Cartesian positions in Å, from r²SCAN+rVV10, of the guest and of 24 of the sheet's atoms about its way.", "cell": [[14.265, 8.236, 0.0], [-14.265, 8.236, 0.0], [0.0, 0.0, 17.0]], "empty": ["W 3.93 -3.19 -0.03", "W 2.26 -0.50 -0.12", "S 3.82 -1.36 1.51", "S 3.96 -1.36 -1.60", "S -3.84 1.38 1.53", "S -3.96 1.39 -1.59", "W -0.72 -0.42 -0.20", "S 0.77 -1.39 -1.75", "W -2.30 2.25 -0.09", "S -0.82 1.36 -1.75", "W 0.70 2.21 -0.12", "S 2.15 1.24 1.50", "S 2.37 1.37 -1.62", "S 0.73 3.99 1.51", "S 0.80 4.10 -1.60", "W -2.32 -3.15 -0.02", "S -0.73 -4.01 1.53", "S -0.77 -4.12 -1.59", "W 0.80 -3.12 -0.10", "S 2.33 -4.03 1.52", "S 2.36 -4.13 -1.60", "W -3.89 -0.43 -0.02", "S -2.17 -1.25 1.49", "S -2.35 -1.36 -1.65"], "landing_from_above": ["Bi 0.66 -1.16 2.19", "W 3.95 -3.20 0.01", "W 2.36 -0.46 -0.04", "S 3.93 -1.36 1.56", "S 3.96 -1.37 -1.57", "S -3.87 1.38 1.51", "S -3.96 1.39 -1.61", "W -0.83 -0.32 -0.06", "S 0.75 -1.36 -1.54", "W -2.32 2.25 -0.10", "S -0.79 1.39 -1.72", "W 0.72 2.24 -0.10", "S 2.28 1.37 1.52", "S 2.37 1.39 -1.60", "S 0.74 4.02 1.52", "S 0.81 4.10 -1.60", "W -2.37 -3.18 0.02", "S -0.78 -4.08 1.58", "S -0.78 -4.10 -1.53", "W 0.82 -3.18 0.03", "S 2.39 -4.11 1.59", "S 2.37 -4.12 -1.55", "W -3.95 -0.44 -0.04", "S -2.37 -1.29 1.53", "S -2.37 -1.37 -1.59"], "landing_from_below": ["Bi 0.93 0.54 -4.83", "W 3.93 -3.19 -0.03", "W 2.26 -0.50 -0.12", "S 3.82 -1.36 1.51", "S 3.96 -1.36 -1.60", "S -3.84 1.38 1.53", "S -3.96 1.39 -1.59", "W -0.72 -0.42 -0.20", "S 0.77 -1.39 -1.75", "W -2.30 2.25 -0.09", "S -0.82 1.36 -1.75", "W 0.70 2.21 -0.12", "S 2.15 1.24 1.50", "S 2.37 1.37 -1.62", "S 0.73 3.99 1.51", "S 0.80 4.10 -1.60", "W -2.32 -3.15 -0.02", "S -0.73 -4.02 1.53", "S -0.77 -4.12 -1.59", "W 0.80 -3.12 -0.09", "S 2.33 -4.03 1.52", "S 2.36 -4.13 -1.60", "W -3.89 -0.43 -0.02", "S -2.17 -1.25 1.49", "S -2.35 -1.36 -1.65"], "top_of_the_path": ["Bi -0.46 -1.09 -0.71", "W 4.02 -3.26 -0.11", "W 2.48 -0.63 -0.26", "S 3.88 -1.46 1.47", "S 4.17 -1.41 -1.68", "S -3.82 1.38 1.59", "S -4.08 1.38 -1.64", "W -1.28 0.80 0.88", "S 1.38 -1.67 -2.21", "W -2.59 2.56 -0.19", "S -0.92 1.56 -1.47", "W 0.78 2.32 -0.03", "S 2.23 1.14 1.46", "S 2.38 1.36 -1.62", "S 0.72 4.05 1.58", "S 0.80 4.16 -1.56", "W -2.39 -3.28 -0.11", "S -0.64 -4.02 1.37", "S -0.80 -4.24 -1.72", "W 1.01 -3.35 -0.34", "S 2.39 -4.08 1.43", "S 2.57 -4.34 -1.75", "W -3.99 -0.45 -0.03", "S -2.37 -1.37 1.52", "S -2.74 -1.56 -1.83"]}, "run_times": ["relaxation with r²SCAN+rVV10 in our DFT code (3 atoms): 5 s on 8 vCPUs (AMD EPYC).", "starting structures, relaxed by the learned potential PET-MAD-S 1.6 (79 atoms): 59 s on 4 vCPUs (AMD EPYC).", "r²SCAN+rVV10 relaxations in our DFT code, with searches for lower electronic states, 25 runs (79 to 80 atoms): 67 to 1,438 s each on 16 vCPUs (AMD EPYC, AMD EPYC 9755, Intel Xeon).", "a search for resting places and paths, by the learned potential PET-MAD-S 1.6 (80 atoms): 760 s on 8 vCPUs (Intel Xeon).", "r²SCAN+rVV10 climbing elastic band in our DFT code, with a search for lower electronic states at its top, 2 runs (80 atoms): 2,230 to 5,249 s each on 16 vCPUs (Intel Xeon).", "single points in our DFT code, with searches for lower electronic states, by r²SCAN+rVV10, rev-vdW-DF2, RPBE, 5 runs (1 to 80 atoms): 45 to 877 s each on 16 vCPUs (AMD EPYC, Intel Xeon).", "HSE06+rVV10 single point in our DFT code, started from r²SCAN+rVV10's, with searches for lower electronic states, 3 runs (80 atoms): 33 to 34 s each on one H100.", "single points in our DFT code, with searches for lower electronic states, by r²SCAN+rVV10 (79 atoms): 290 s on 16 vCPUs (Intel Xeon).", "HSE06+rVV10 single point in our DFT code, started from r²SCAN+rVV10's, with searches for lower electronic states, 2 runs (1 to 79 atoms): 12 to 23 s each on one H200.", "r²SCAN+rVV10 relaxation of the solid metal in our DFT code (2 atoms): 10 s on 8 vCPUs (AMD EPYC)."]}